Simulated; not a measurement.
{"formula": "CaMgSi2P4", "space_group": "I-4", "property": "spin–orbit splittings at the band edges", "method": {"name": "r²SCAN with spin–orbit coupling", "program": "dft", "known_error": "In our tests on 11 semiconductors with no atom heavier than tellurium, r²SCAN's split-off energies were typically 5% under the measured ones (in Carrier and Wei, arXiv:cond-mat/0403409), while its gaps are usually too narrow, and its spin splittings have had only one test against measurement (Sakano et al., arXiv:1205.3005)."}, "notes": ["The bands, and so the gap, were made self-consistent with spin–orbit coupling, with no atom moved.", "Coordinates of k are in the reciprocal axes of the conventional cell.", "The remaining notes are on the crystal's structure and ground state.", "The gap in r²SCAN is typically 20 to 30% too narrow, by our tests."], "structure": {"cell": {"a": 6.256, "c": 8.685}, "sites": [["Ca", "2a", 0, 0, 0], ["Mg", "2c", 0, 0.5, 0.25], ["Si", "2b", 0, 0, 0.5], ["Si", "2d", 0, 0.5, 0.75], ["P", "8g", 0.187, 0.2361, 0.6356]], "relaxed_in": "r²SCAN", "starting_structure": "a calculated one from the Open Quantum Materials Database"}, "values": {"r²SCAN_gap_without_the_coupling_eV": 1.64, "r²SCAN_gap_with_the_coupling_eV": 1.63, "valence_top_at": "Γ", "conduction_bottom_at": "near k = (0, 0, 0.12)", "valence_spin_splitting_meV": 0, "valence_spin_splitting_coefficient_α_eV_Å": "under 0.05", "conduction_spin_splitting_meV": 0}, "ground_state": {"method": "r²SCAN", "program": "dft", "energy_above_hull_meV_per_atom": 65, "magnetic_order": "none"}, "notes_on_the_results": {"notes": ["Without the coupling, neither edge is a threefold level that lies clear of the other bands, so no split-off energy is given.", "Spins at the valence edge: the band's two branches lie within 1 meV of each other. Near Γ they have no splitting that is linear in k, or one with a coefficient under 0.05 eV Å. The fit gives about 0.012, which is too small to be resolved here.", "Spins at the conduction edge: the band's two branches lie within 1 meV of each other. The edge lies 0.090 Å⁻¹ from Γ, where time reversal makes them meet, and 39 meV lower than the band there. That is more than the splitting, so the edge has been moved by something else, and no linear coefficient describes it."]}, "run_times": {"this_property": ["r²SCAN+SOC single point with band energies (8 atoms, 4×4×4 k-mesh, with a search for the band edges over many further k-points): 13 s on 16 vCPUs (AMD EPYC)."]}}